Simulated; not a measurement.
{"formula": "Y3Au2Zn4", "space_group": "C2/m", "property": "relaxed structure and formation energy", "method": {"name": "r²SCAN", "program": "our DFT code", "known_error": "On alloys and other crystals with few anions or none in our tests, it missed measured formation enthalpies by 0.05 eV per atom and volumes by 1.5% on average. Its competing phases and elements may have used any of our builds. Put on one zero, their energies agreed within 0.13 meV per atom in nine of ten, but about one magnetic run in fifty ended in another state."}, "notes": ["A learned potential took the relaxation's first steps, and DFT finished it. No distortion of lower symmetry was looked for, except any that an order of spins or orbitals brings, so the crystal may be unstable against one.", "The values with spin–orbit coupling rest on a further run, with no atom moved. All the others leave it out. In our tests on six compounds, our DFT code and VASP differed by 0.01 eV per atom on average in the coupling's effect on the formation energy.", "The hull is built from a list of measured and predicted phases of these elements, in the same method. Most of those were relaxed by a learned potential and then loosely by DFT, which in a few left the potential's cell as it was.", "In our tests the cohesive energies of 22 transition metals missed by 0.4 eV per atom on average, and a compound carries its elements' errors in proportion.", "The states at the Fermi level are averaged over about 0.1 eV.", "A label such as Y1 counts that element's sites, in the structure's order.", "The formation energy is relative to hcp Y (ferromagnetic in r²SCAN, unlike the real metal; the moments lower that metal by about 40 meV per Y atom), fcc Au and hcp Zn.", "Our list of phases has no other structure of this formula, so none was compared."], "structure": {"cell": {"a": 10.499, "b": 4.479, "c": 8.52, "beta": 113.98}, "sites": [["Y", "2a", 0, 0, 0], ["Y", "4i", 0.3269, 0, 0.34], ["Au", "4i", 0.3962, 0, 0.7293], ["Zn", "4i", 0.0431, 0, 0.3831], ["Zn", "4i", 0.2767, 0, 0.9489]], "relaxed_in": "r²SCAN", "before_relaxation": {"source": "a calculated one from the Alexandria database", "space_group": "C2/m", "cell": {"a": 10.593, "b": 4.496, "c": 8.639, "beta": 114.36}, "sites": [["Y", "2a", 0, 0, 0], ["Y", "4i", 0.3284, 0, 0.3382], ["Au", "4i", 0.3935, 0, 0.7281], ["Zn", "4i", 0.0449, 0, 0.3847], ["Zn", "4i", 0.2763, 0, 0.9481]]}}, "values": {"formation_energy_eV_per_atom": -0.634, "energy_above_hull_meV_per_atom": 16, "cohesive_energy_eV_per_atom": 3.42, "band_gap_eV": 0.0, "states_at_fermi_level_per_eV_per_atom": 0.62, "unenhanced_sommerfeld_coefficient_mJ_per_K2_per_mol_of_atoms": 1.47, "density_g_per_cm3": 8.37, "volume_Å3_per_atom": 20.34, "magnetic_order": "none", "formation_energy_with_spin_orbit_eV_per_atom": -0.654, "band_gap_with_spin_orbit_eV": 0.0, "states_at_fermi_level_with_spin_orbit_per_eV_per_atom": 0.63, "dimensions_of_bonding": 3, "is_polar": false, "nearest_neighbours_Å": {"Zn–Zn": 2.5, "Au–Zn": 2.61, "Y–Au": 3.08}, "neighbours": {"Y1": "4 Au at 3.08 Å, 8 Zn (4 at 3.11 and 4 at 3.14 Å) and 2 Y at 3.48 Å", "Y2": "4 Au (1 at 3.09, 2 at 3.12 and 1 at 3.19 Å), 8 Zn at 3.10 to 3.18 Å and 2 Y at 3.48 and 3.55 Å", "Au": "3 Zn (2 at 2.61 and 1 at 2.64 Å) and 6 Y at 3.08 to 3.19 Å", "Zn1": "1 Zn at 2.50 Å, 2 Au at 2.61 Å and 6 Y at 3.10 to 3.15 Å", "Zn2": "2 Zn at 2.55 Å, 1 Au at 2.64 Å and 6 Y at 3.11 to 3.18 Å"}, "lowest_mixture_of_other_formulas": [{"formula": "YAuZn", "space_group": "Pnma", "share_of_atoms": 0.667, "formation_energy_eV_per_atom": -0.749, "structure_is_by_analogy": true}, {"formula": "YZn2", "space_group": "Imma", "share_of_atoms": 0.333, "formation_energy_eV_per_atom": -0.453, "structure_is_by_analogy": true}], "energy_above_that_mixture_meV_per_atom": 16}, "notes_on_the_results": {"notes": ["The relaxed crystal is itself among the listed phases, one from Alexandria.", "No lower state came from starting with parallel or opposed spins."]}, "run_times": {"relaxation_and_ground_state": ["The learned potential PET-MAD, first guess at the structure, which DFT may not use (9 atoms): 12 s on 4 vCPUs (AMD EPYC).", "Our DFT code, r²SCAN single point, 4 runs (9 atoms): from 12 s (192 k-points, light settings) to 14 s (64 k-points, spin-polarised) on 4 vCPUs (AMD EPYC), summing to 50 s.", "Our DFT code, r²SCAN single point, 9 runs: from 7 s (9 atoms, 192 k-points, spin-polarised, light settings) to 23 s (18 atoms, 96 k-points, spin-polarised, light settings) on 16 vCPUs (AMD EPYC), summing to 1.9 min.", "Our DFT code, r²SCAN relaxation (9 atoms, 240 k-points, 5 steps): 12 s on 16 vCPUs (AMD EPYC).", "Our DFT code, r²SCAN single point with band energies (9 atoms, 240 k-points, bands at 377 k-points): 14 s on 16 vCPUs (AMD EPYC).", "Our DFT code, r²SCAN single point with density of states (9 atoms, 108 k-points, 864-point k-mesh for the density of states): 10 s on 16 vCPUs (AMD EPYC).", "Our DFT code, r²SCAN+SOC single point with density of states (9 atoms, 108 k-points, 864-point k-mesh for the density of states): 30 s on 16 vCPUs (AMD EPYC).", "Together these used 52 vCPU-minutes."]}}